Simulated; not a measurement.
{"formula": "SrAg2ZrF8", "space_group": "Pmmm", "property": "electric field gradients and quadrupole couplings", "method": {"name": "r²SCAN", "program": "dft", "known_error": "In our tests on 74 crystals, 83 quadrupole couplings of various elements lay typically 10% from the measured ones, and within 25% four times in five, though small ones can be far off."}, "notes": ["The gradients are for atoms at rest. Vzz is the tensor's principal value of largest size. A coupling is the size of eQVzz/h, for the isotope's tabulated quadrupole moment Q (Stone, IAEA, INDC(NDS)-0833, 2021). A site's number counts its element's sites in the structure's order.", "The remaining notes are on the crystal's structure and ground state.", "r²SCAN puts Cu's and Ag's filled d levels too high, so such a compound's gap is typically 1 to 2 eV too narrow, and can close."], "caution": "Some of these results are doubtful; see the notes after them.", "values": {"sites": {"Ag": {"Vzz_1e21_V_per_m2": 4.3, "asymmetry": 0.39}, "Sr": {"Vzz_1e21_V_per_m2": 6.88, "asymmetry": 0.92, "Vzz_axis": "along c", "isotope": "87Sr", "quadrupole_coupling_size_MHz": 50.7, "highest_NQR_line_MHz": 7.85}, "Zr": {"Vzz_1e21_V_per_m2": 9.98, "asymmetry": 0.95, "isotope": "91Zr", "quadrupole_coupling_size_MHz": 42.5, "highest_NQR_line_MHz": 11.3}, "F1": {"Vzz_1e21_V_per_m2": -2.03, "asymmetry": 0.8}, "F2": {"Vzz_1e21_V_per_m2": 5.54, "asymmetry": 0.73}, "F3": {"Vzz_1e21_V_per_m2": 4.02, "asymmetry": 0.17}}}, "structure": {"cell": {"a": 3.824, "b": 5.863, "c": 7.816}, "sites": [["Ag", "2q", 0, 0, 0.2437], ["Sr", "1f", 0.5, 0.5, 0], ["Zr", "1h", 0.5, 0.5, 0.5], ["F", "2m", 0, 0.2518, 0], ["F", "2n", 0, 0.3037, 0.5], ["F", "4v", 0.5, 0.285, 0.2909]], "relaxed_in": "r²SCAN", "starting_structure": "a calculated one from the Alexandria database"}, "ground_state": {"method": "r²SCAN", "program": "dft", "energy_above_hull_meV_per_atom": 70, "magnetic_order": "none"}, "notes_on_the_results": {"notes": ["Where the asymmetry is near 1, Vzz's sign and axis say little."]}, "run_times": {"this_property": ["r²SCAN single point with electric field gradients (12 atoms, 240 k-points): 13 s on 4 vCPUs (AMD EPYC)."]}}